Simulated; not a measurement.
{"material": "Cu₃Sn with Al on 4 of 10 Sn sites", "family": "alloyed compounds of solder joints and wire bonds", "design": {"compound": "Cu3Sn", "pad_additive": "none", "pad_percent": 40, "solder_additive": "Al", "solder_percent": 40}, "formula": "Cu15Sn3Al2", "started_from": "a measured structure of the plain compound (Müller and Lidin, Acta Crystallographica B, 2014; Crystallography Open Database 2310774)", "space_group_of_that_start": "Cmcm", "method": "r²SCAN, at 0 K, with the cell and atoms relaxed and without spin–orbit coupling", "check_against_measurements": {"summary": "For plain compounds the change of volume passed its check against diffraction, where differences between two missed by 1.6 percentage points (root mean square, 106 crystals), or 2.1 for those of Fe and Co (19). So did an additive's effect on it in alloys without Fe or Co, missing by 0.8 in 10 series. The heat was compared with calorimetry on 52 crystals, and on 11 additions, whose effects it missed by 3.7 kJ for each mole of atoms, against a bar of 2.5, and the energy above rivals is unchecked.", "properties": {"change of volume": {"bar": "missed, with an error in an additive's effect of 1.01 percentage points in alloys with Fe or Co, the only ones that missed, against a bar of 1 and 1.7 for predicting no change", "least_change_taken_as_resolved": "2.2 percentage points"}, "heat of reaction": {"bar": "missed, with an error in a change of 11 kJ for each mole of atoms, against a bar of 8 and 27 for predicting no change", "least_change_taken_as_resolved": "11.1 kJ/mol of atoms"}}}, "warnings": "The compound is in the lowest of the ordered structures that were tried, which isn't always the one that is known, and it may form only when hot or under pressure. Most measured compounds of Cu, Ni, Fe and Co give out more heat than is calculated, so a positive heat needn't mean that one doesn't form. The rivals are the elements and a list of binary compounds, calculated in the same way, with no solid solutions or ternary compounds. Phonons aren't tested.", "volume_change_on_forming_from_the_solid_elements_percent": -7.23, "heat_of_formation_kJ_per_mole_of_atoms": -7.32, "energy_above_its_rivals_kJ_per_mole_of_atoms": 1.97, "rivals_lowest_mixture_by_shares_of_the_atoms": {"Cu": 0.3, "Cu3Al": 0.4, "CuSn": 0.3}, "largest_move_of_an_atom_on_relaxing_angstrom": 0.22, "largest_strain_of_the_cells_shape_percent": 0.7, "passes_the_test_of_stability": true, "test_of_stability": "On relaxing, no atom moves by over 0.6 Å and the cell's shape strains by at most 12%. The crystal also lies at most 5 kJ for each mole of atoms above its rivals, or, if the compound without additives already lies above its own rivals, at most 5 kJ more than that.", "volume_cubic_angstrom_per_atom": 13.272, "density_g_per_cm3": 8.528, "structure_before_relaxing": {"cell_angstrom": [[2.6907, -23.2948, 0.0], [2.6907, 23.2948, 0.0], [0.0, 0.0, 4.2242]], "symbols": ["Cu", "Cu", "Cu", "Cu", "Cu", "Cu", "Cu", "Cu", "Cu", "Cu", "Cu", "Cu", "Cu", "Cu", "Cu", "Cu", "Cu", "Cu", "Cu", "Cu", "Cu", "Cu", "Cu", "Cu", "Cu", "Cu", "Cu", "Cu", "Cu", "Cu", "Sn", "Sn", "Al", "Al", "Sn", "Sn", "Al", "Al", "Sn", "Sn"], "fractional_positions": [[0.9691, 0.0309, 0.75], [0.0309, 0.9691, 0.25], [0.8696, 0.1304, 0.75], [0.1304, 0.8696, 0.25], [0.7692, 0.2308, 0.75], [0.2308, 0.7692, 0.25], [0.6692, 0.3308, 0.75], [0.3308, 0.6692, 0.25], [0.5686, 0.4314, 0.75], [0.4314, 0.5686, 0.25], [0.2545, 0.2225, 0.75], [0.7455, 0.7775, 0.25], [0.2225, 0.2545, 0.25], [0.7775, 0.7455, 0.75], [0.6625, 0.8307, 0.75], [0.3375, 0.1693, 0.25], [0.8307, 0.6625, 0.25], [0.1693, 0.3375, 0.75], [0.5631, 0.9317, 0.75], [0.4369, 0.0683, 0.25], [0.9317, 0.5631, 0.25], [0.0683, 0.4369, 0.75], [0.464, 0.032, 0.75], [0.536, 0.968, 0.25], [0.032, 0.464, 0.25], [0.968, 0.536, 0.75], [0.3651, 0.1327, 0.75], [0.6349, 0.8673, 0.25], [0.1327, 0.3651, 0.25], [0.8673, 0.6349, 0.75], [0.4662, 0.5338, 0.75], [0.5338, 0.4662, 0.25], [0.3662, 0.6338, 0.75], [0.6338, 0.3662, 0.25], [0.2661, 0.7339, 0.75], [0.7339, 0.2661, 0.25], [0.1663, 0.8337, 0.75], [0.8337, 0.1663, 0.25], [0.0668, 0.9332, 0.75], [0.9332, 0.0668, 0.25]]}, "structure_after_relaxing": {"cell_angstrom": [[2.6739, -23.4724, 0.0], [2.6739, 23.4724, 0.0], [0.0, 0.0, 4.2293]], "symbols": ["Cu", "Cu", "Cu", "Cu", "Cu", "Cu", "Cu", "Cu", "Cu", "Cu", "Cu", "Cu", "Cu", "Cu", "Cu", "Cu", "Cu", "Cu", "Cu", "Cu", "Cu", "Cu", "Cu", "Cu", "Cu", "Cu", "Cu", "Cu", "Cu", "Cu", "Sn", "Sn", "Al", "Al", "Sn", "Sn", "Al", "Al", "Sn", "Sn"], "fractional_positions": [[0.96863, 0.03137, 0.75], [0.03137, 0.96863, 0.25], [0.86521, 0.13479, 0.75], [0.13479, 0.86521, 0.25], [0.77111, 0.22889, 0.75], [0.22889, 0.77111, 0.25], [0.66739, 0.33261, 0.75], [0.33261, 0.66739, 0.25], [0.57329, 0.42671, 0.75], [0.42671, 0.57329, 0.25], [0.25504, 0.22328, 0.75], [0.74496, 0.77672, 0.25], [0.22328, 0.25504, 0.25], [0.77672, 0.74496, 0.75], [0.65427, 0.8318, 0.75], [0.34573, 0.1682, 0.25], [0.8318, 0.65427, 0.25], [0.1682, 0.34573, 0.75], [0.57138, 0.93515, 0.75], [0.42862, 0.06485, 0.25], [0.93515, 0.57138, 0.25], [0.06485, 0.42862, 0.75], [0.45707, 0.03005, 0.75], [0.54293, 0.96995, 0.25], [0.03005, 0.45707, 0.25], [0.96995, 0.54293, 0.75], [0.37356, 0.13288, 0.75], [0.62644, 0.86712, 0.25], [0.13288, 0.37356, 0.25], [0.86712, 0.62644, 0.75], [0.464, 0.536, 0.75], [0.536, 0.464, 0.25], [0.36421, 0.63579, 0.75], [0.63579, 0.36421, 0.25], [0.26663, 0.73337, 0.75], [0.73337, 0.26663, 0.25], [0.16657, 0.83343, 0.75], [0.83343, 0.16657, 0.25], [0.06892, 0.93108, 0.75], [0.93108, 0.06892, 0.25]]}, "additives_sites": "One ordered arrangement, the lowest that the learned potential PET-MAD found on relaxing candidates. It also gave the starting volume.", "unused_percentage": "Where the design's additive is \"none\", nothing is added, and the percentage beside it has no effect.", "run_times": ["search of arrangements with the learned potential PET-MAD (40 atoms): 116 s on 16 vCPUs (AMD EPYC).", "r²SCAN relaxation of the cell, 2 runs (40 atoms): 706 to 1,631 s each on 16 vCPUs (Intel Xeon).", "r²SCAN bands in the DFT code (40 atoms): 280 s on 16 vCPUs (Intel Xeon)."]}